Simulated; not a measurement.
{"material": "Zn0.67Mg0.33O with Sr on 16.7% of the cation sites, stress-free", "wanted": "its permittivity, stiffness and piezoelectric constants", "series": ["Zn0.67Mg0.33O with 8 X on cation sites, in a cell of 48 formula units, stress-free: the element X changes", "Zn0.67Mg0.33O with n Sr on cation sites, in a cell of 48 formula units, stress-free: the number n changes"], "method": "Plane-wave PAW DFT in our DFT code, at 0 K, in a neutral periodic cell of 48 formula units, Zn24Mg16Sr8O48, with a smooth cutoff centred at 570 eV (510 in HSE06). Structures were searched with the learned potential PET-MAD, and relaxed on the forces of r²SCAN+rVV10. The cations are in one fixed quasi-random arrangement. The cell's a and c are relaxed, and it keeps its hexagonal shape. Values in r²SCAN, PBEsol, LDA and HSE06 are each relaxed again in that functional, on its own lattice. Gaps are between the last filled and the first empty level on four k-points that include Γ, after a search for lower electronic states. Optical permittivities and Born charges are by perturbation theory, on k-points that our DFT code refines. The ions' harmonic response, the stiffness and the Berry phases are by finite differences on a shifted 2×2×2 k-mesh, and in HSE06 on those four points.", "definitions": "Permittivities are relative and at fixed strain, stiffnesses are at fixed field, and piezoelectric constants are the proper ones. All are those of one domain, with no part from moving walls, hopping defects or a change of phase. Axis 3 is c, from a cation to the anion that it bonds along c, and the tensors are averaged about it. d33f = e33/C33 and e31f = e31 − e33·C13/C33 are a clamped film's, kt² = e33²/(e33² + ε₀·ε33·C33), and the sound speed is the longitudinal one at open circuit. The effective polar frequency is that at which one vibration with all the Born charges' strength would give the ions' part of the permittivity. The shifts are means along axis 3, for a field or a strain along it, and linearity is tested only there. Coordinations are Hoppe's effective ones.", "known_errors": ["Mean errors of r²SCAN+rVV10 against measurements at room temperature, with marks that were set beforehand: undoped wurtzites' stiffness, 5% on 15 values (mark 10%); undoped wurtzites' piezoelectric constants, 17% on 6 values (mark 20%); undoped wurtzites' static permittivity, 8% on 5 values (mark 15%); d33 in wurtzite alloys other than AlScN, 57% on 4 values (mark 30%), which misses; their gain in d33, 37% on 6 changes with doping (mark 50%); wurtzites' optical permittivity, 12% on 11 values (mark 10%) and 37% on 5 changes with doping (mark 50%), which misses.", "For ZnO and its alloys alone, the sizes were off by these amounts: static permittivity +12 to +18% (2 values); constants e +9 to +43% (3 values); constants d +71 to +122% (2 values); stiffness −19 to +14% (5 values); optical permittivity +13 to +20% (7 values).", "Most alloys' measured values are films' or resonators', and laboratories differ by up to about half, so that error may not all be the method's. Strained films, GaN's piezoelectric constants and hosts other than AlN, GaN and ZnO weren't checked against measurements.", "Against denser k-meshes, in three alloys, the semilocal permittivities, stiffnesses and e33 moved by 0.2% at most, and the shears' e by under 2%.", "In 8 polar cells VASP, along our DFT code's patterns of shifts, differed on average by 12.6% in the ions' part of ε33, 1.2% in e33 and 0.3% in C33.", "In 12 nitride alloys, the standard deviation between two or three quasi-random arrangements was 0 to 8% in e33, 1 to 12% in d33f and 0 to 5% in ε33."], "phases": {"wurtzite": {"static_permittivity_33": {"r²SCAN+rVV10": 8.92, "r²SCAN": 9.04, "PBEsol": 9.69, "LDA": 9.18, "HSE06": 8.97}, "static_permittivity_11": {"r²SCAN+rVV10": 8.12, "r²SCAN": 8.16, "PBEsol": 8.65, "LDA": 8.29, "HSE06": 7.79}, "optical_permittivity_33": {"r²SCAN+rVV10": 3.63, "r²SCAN": 3.6, "PBEsol": 4.01, "LDA": 3.96, "HSE06": 3.33}, "optical_permittivity_11": {"r²SCAN+rVV10": 3.59, "r²SCAN": 3.56, "PBEsol": 3.95, "LDA": 3.91, "HSE06": 3.3}, "e33_C_per_m2": {"r²SCAN+rVV10": 1.44, "r²SCAN": 1.42, "PBEsol": 1.44, "LDA": 1.48, "HSE06": 1.48}, "e31_C_per_m2": {"r²SCAN+rVV10": -0.6, "r²SCAN": -0.56, "PBEsol": -0.55, "LDA": -0.61, "HSE06": -0.46}, "e15_C_per_m2": {"r²SCAN+rVV10": -0.56, "r²SCAN": -0.52, "PBEsol": -0.51, "LDA": -0.55, "HSE06": -0.46}, "d33_pm_per_V": {"r²SCAN+rVV10": 20.2, "r²SCAN": 19.1, "PBEsol": 21.0, "LDA": 20.6, "HSE06": 19.1}, "d31_pm_per_V": {"r²SCAN+rVV10": -9.7, "r²SCAN": -9.0, "PBEsol": -9.7, "LDA": -9.9, "HSE06": -8.2}, "d15_pm_per_V": {"r²SCAN+rVV10": -17.0, "r²SCAN": -15.2, "PBEsol": -15.6, "LDA": -16.7, "HSE06": -12.0}, "d33f_pm_per_V": {"r²SCAN+rVV10": 9.02, "r²SCAN": 8.95, "PBEsol": 9.62, "LDA": 9.01, "HSE06": 9.83}, "e31f_C_per_m2": {"r²SCAN+rVV10": -1.43, "r²SCAN": -1.36, "PBEsol": -1.39, "LDA": -1.48, "HSE06": -1.29}, "thickness_coupling_kt2_percent": {"r²SCAN+rVV10": 14.1, "r²SCAN": 13.7, "PBEsol": 13.9, "LDA": 14.1, "HSE06": 15.5}, "C33_GPa": {"r²SCAN+rVV10": 160, "r²SCAN": 158, "PBEsol": 150, "LDA": 164, "HSE06": 151}, "C11_GPa": {"r²SCAN+rVV10": 154, "r²SCAN": 155, "PBEsol": 150, "LDA": 161, "HSE06": 158}, "C12_GPa": {"r²SCAN+rVV10": 99, "r²SCAN": 96, "PBEsol": 93, "LDA": 103, "HSE06": 93}, "C13_GPa": {"r²SCAN+rVV10": 92, "r²SCAN": 89, "PBEsol": 87, "LDA": 97, "HSE06": 84}, "C44_GPa": {"r²SCAN+rVV10": 33, "r²SCAN": 34, "PBEsol": 33, "LDA": 33, "HSE06": 38}, "sound_speed_along_c_km_per_s": {"r²SCAN+rVV10": 6.35, "r²SCAN": 6.33, "PBEsol": 6.16, "LDA": 6.33, "HSE06": 6.26}, "gap_eV": {"r²SCAN+rVV10": 2.27, "r²SCAN": 2.32, "PBEsol": 1.76, "LDA": 1.85, "HSE06": 3.47}, "lattice_constants_A": {"r²SCAN+rVV10": [3.362, 5.245], "r²SCAN": [3.373, 5.262], "PBEsol": [3.37, 5.255], "LDA": [3.327, 5.19], "HSE06": [3.382, 5.271]}, "what_explains_them_in_r²SCAN+rVV10": {"c_over_a": 1.56, "mean_u": 0.3904, "least_and_most_buckling_of_a_column_A": [0.39, 0.67], "volume_per_cation_site_A3": 25.67, "density_g_per_cm3": 4.619, "by_element": {"Zn": {"coordination": 4.0, "bond_A": 1.986, "bader_charge_e": 1.25, "born_charge_11_33_e": [1.99, 2.03], "shift_against_O_pm_per_MV_per_cm": 0.35, "shift_against_O_pm_per_percent_of_strain": 1.23}, "Mg": {"coordination": 4.0, "bond_A": 1.988, "bader_charge_e": 1.73, "born_charge_11_33_e": [1.88, 1.97], "shift_against_O_pm_per_MV_per_cm": 0.31, "shift_against_O_pm_per_percent_of_strain": 1.32}, "Sr": {"coordination": 4.2, "bond_A": 2.353, "bader_charge_e": 1.53, "born_charge_11_33_e": [2.34, 2.37], "shift_against_O_pm_per_MV_per_cm": 0.46, "shift_against_O_pm_per_percent_of_strain": 2.18}, "O": {"coordination": 3.6, "bond_A": 2.002, "bader_charge_e": -1.46, "born_charge_11_33_e": [-2.01, -2.07]}}, "largest_shear_stress_that_the_held_shape_leaves_GPa": 0.4, "effective_polar_frequency_11_33_per_cm": [383, 364], "ions'_part_of_the_permittivity_33": {"linear": 5.29, "between fields of ±1 MV/cm": 5.29}, "with_the_ions_clamped": {"e33_C_per_m2": -0.41, "C33_GPa": 251}, "ions'_part_of_e33_C_per_m2": {"linear": 1.85, "between strains of ±0.5%": 1.85}}}}, "changes": {"from": "ZnO with Mg on 33.3% of the cation sites, stress-free", "the wurtzite phase's static permittivity along c": {"r²SCAN+rVV10": 0.7, "r²SCAN": 0.72, "PBEsol": 0.67, "LDA": 0.69, "HSE06": 0.91, "methods_agree_on_the_sign": "yes"}, "the wurtzite phase's e33, in C/m²": {"r²SCAN+rVV10": -0.01, "r²SCAN": 0.03, "PBEsol": 0.06, "LDA": 0.03, "HSE06": 0.17, "methods_agree_on_the_sign": "too close to tell"}, "the wurtzite phase's d33 with its plane clamped, in pm/V": {"r²SCAN+rVV10": 1.67, "r²SCAN": 1.91, "PBEsol": 2.36, "LDA": 1.99, "HSE06": 3.18, "methods_agree_on_the_sign": "yes"}, "the wurtzite phase's thickness coupling kt², in %": {"r²SCAN+rVV10": 1.3, "r²SCAN": 2.0, "PBEsol": 2.7, "LDA": 2.2, "HSE06": 4.6, "methods_agree_on_the_sign": "yes"}, "the wurtzite phase's C33, in GPa": {"r²SCAN+rVV10": -37, "r²SCAN": -39, "PBEsol": -40, "LDA": -42, "HSE06": -47, "methods_agree_on_the_sign": "yes"}}, "r²SCAN+rVV10_structure_of_the_wurtzite_phase": {"cell_A": [[10.086, 0.0, 0.0], [0.0, 11.646, 0.0], [0.0, 0.0, 10.489]], "fractional_positions": {"Zn": "0.0048 0.9966 0.0003; 0.1638 0.2381 0.0194; 0.9888 0.1567 0.2391; 0.0020 0.9919 0.4894; 0.9965 0.1453 0.7493; 0.1767 0.9245 0.2508; 0.0266 0.5105 0.4970; 0.0126 0.6735 0.7791; 0.1644 0.9186 0.7472; 0.3486 0.1645 0.2471; 0.4978 0.4169 0.2643; 0.4988 0.2543 0.5010; 0.3389 0.5064 0.0118; 0.4961 0.7557 0.0101; 0.4982 0.9189 0.2441; 0.4914 0.7540 0.4926; 0.4850 0.9211 0.7602; 0.8391 0.2424 0.9989; 0.6594 0.1802 0.2338; 0.8309 0.2462 0.4903; 0.6549 0.1599 0.7585; 0.8269 0.9221 0.2329; 0.6626 0.4922 0.4875; 0.8335 0.9291 0.7734", "Mg": "0.1733 0.4174 0.2287; 0.0004 0.4922 0.0201; 0.1777 0.7555 0.9949; 0.1801 0.7575 0.5075; 0.3253 0.9981 0.0012; 0.4802 0.2486 0.9894; 0.3391 0.9922 0.4990; 0.3226 0.1564 0.7529; 0.4923 0.4078 0.7296; 0.3409 0.6764 0.2509; 0.3365 0.5149 0.4916; 0.3256 0.6745 0.7463; 0.6588 0.0070 0.0009; 0.8390 0.4072 0.2727; 0.8236 0.7583 0.9829; 0.6595 0.6724 0.2583", "Sr": "0.1643 0.2425 0.4728; 0.1884 0.4157 0.7795; 0.0012 0.6826 0.2333; 0.6742 0.0199 0.4938; 0.8535 0.3946 0.7203; 0.6581 0.4773 0.0151; 0.8482 0.7469 0.5365; 0.6390 0.6645 0.7438", "O": "0.0063 0.9947 0.1881; 0.1682 0.2396 0.2131; 0.9669 0.1465 0.4250; 0.1803 0.4363 0.4238; 0.9948 0.9854 0.6844; 0.1553 0.2295 0.7004; 0.0028 0.1613 0.9433; 0.1714 0.4111 0.0076; 0.9934 0.4821 0.2035; 0.2020 0.7714 0.1778; 0.0314 0.6691 0.4506; 0.1723 0.9200 0.4425; 0.0211 0.5293 0.6880; 0.1633 0.7560 0.6990; 0.0087 0.6626 0.9735; 0.1655 0.9174 0.9369; 0.3371 0.0060 0.1875; 0.4946 0.2639 0.1773; 0.3674 0.1482 0.4338; 0.4889 0.4161 0.4502; 0.3263 0.0008 0.6890; 0.4880 0.2387 0.6935; 0.3222 0.1601 0.9427; 0.4592 0.4039 0.9166; 0.3460 0.5105 0.1987; 0.5011 0.7543 0.1974; 0.3317 0.6745 0.4370; 0.4901 0.9099 0.4307; 0.3564 0.5200 0.6782; 0.4618 0.7744 0.6787; 0.3348 0.6651 0.9369; 0.4922 0.9202 0.9512; 0.6591 0.0131 0.1938; 0.8328 0.2508 0.1878; 0.6618 0.2109 0.4173; 0.8524 0.4160 0.4645; 0.6585 0.9916 0.7244; 0.8238 0.1965 0.6735; 0.6578 0.1761 0.9476; 0.8611 0.4021 0.9443; 0.6727 0.4977 0.2408; 0.7998 0.7645 0.1766; 0.6516 0.6613 0.4535; 0.8522 0.9113 0.4180; 0.6547 0.4757 0.6778; 0.8466 0.7597 0.7691; 0.6545 0.6714 0.9638; 0.8296 0.9322 0.9611"}}, "run_times": ["one phase's search with PET-MAD, and its r²SCAN+rVV10 relaxations in our DFT code, 2 runs (96 atoms): 123 to 146 s each on 8 vCPUs (AMD EPYC, Intel Xeon).", "r²SCAN+rVV10 relaxations and responses to fields and strains, for 1 phase, in our DFT code (96 atoms): 3,637 s on 16 vCPUs (AMD EPYC).", "the phases relaxed again in r²SCAN, in our DFT code, with steps from PET-MAD (96 atoms): 90 s on 8 vCPUs (Intel Xeon).", "r²SCAN relaxations and responses to fields and strains, for 1 phase, in our DFT code (96 atoms): 2,627 s on 16 vCPUs (AMD EPYC).", "the phases relaxed again in PBEsol, in our DFT code, with steps from PET-MAD (96 atoms): 473 s on 8 vCPUs (Intel Xeon).", "PBEsol relaxations and responses to fields and strains, for 1 phase, in our DFT code (96 atoms): 3,000 s on 16 vCPUs (Intel Xeon).", "the phases relaxed again in LDA, in our DFT code, with steps from PET-MAD (96 atoms): 68 s on 8 vCPUs (AMD EPYC).", "LDA relaxations and responses to fields and strains, for 1 phase, in our DFT code (96 atoms): 2,478 s on 16 vCPUs (AMD EPYC).", "HSE06 relaxations and responses to fields and strains, for 1 phase, in our DFT code (96 atoms): 225 s on one H100."]}